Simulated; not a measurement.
{"formula": "ScCrSi", "space_group": "Pnma", "property": "orbital make-up of the electronic states", "method": {"name": "r²SCAN, with Löwdin's projections of the states", "program": "our DFT code", "known_error": "In our tests on 61 crystals, our DFT code and VASP agreed within 0.05 eV on a centre and 1 point on a share nine times in ten, but another choice of orbitals often changes a share by 10 to 60% of itself, and typically moves a centre by 0.1 eV, or by 0.3 for an early metal's d and 0.7 for a metal's p."}, "notes": ["Our DFT code projects the states on free atoms' orbitals, made orthogonal by Löwdin's method, and our own script averages over energy, so counts and shares are approximate.", "A shell's centre is the mean energy of the middle 80% of its filled states, over all its element's atoms, and its marks are the means around their 10% and 90% points. Its count includes its share of the bonds, so a formally empty shell has one too.", "Energies are from the Fermi level, and states are counted down to −17 eV. A shell may have gaps between its marks, so its centre is a mean and needn't be a level. Weight in a distant band can pull a mark far out, and the centre too.", "Densities of states are of both spins, and are converged to about 5%, except beside narrow peaks and in dips. Those at the Fermi level are averaged over about 0.1 eV, so beside a steep edge they take in its tail.", "The rest of the states lies in shells that aren't named, such as most elements' outer s, or in no orbital, as between the atoms. Most metals' empty p shells aren't projected on, so their neighbours' counts and shares take in part of that weight.", "The d shell of Sc is wide enough to take in part of the neighbours' states, so its weight in the filled states and at the Fermi level can be too high.", "The remaining notes are on the crystal's structure and ground state.", "r²SCAN puts the magnetic metals Cr, Fe and Co too low in energy beside many of their compounds, so one that has been made can seem unstable, most of all where that element is among its competing phases.", "r²SCAN can give a metal moments that are too large, or that the real one lacks, and can choose the wrong order.", "r²SCAN's large moments on Cr made several metals' volumes over 5% too large in our tests."], "structure": {"cell": {"a": 6.71, "b": 3.908, "c": 7.79}, "sites": [["Sc", "4c", 0.0356, 0.25, 0.1795], ["Cr", "4c", 0.1269, 0.25, 0.5556], ["Si", "4c", 0.2567, 0.25, 0.8704]], "relaxed_in": "r²SCAN", "starting_structure": "a calculated one from the Alexandria database"}, "values": {"filled_shells": {"Sc 3d": {"electrons_per_atom": 1.9, "centre_eV": -1.97, "lower_mark_eV": -5.7, "upper_mark_eV": -0.4}, "Cr 3d": {"electrons_per_atom": 5.0, "centre_eV": -2.11, "lower_mark_eV": -3.8, "upper_mark_eV": -0.8}, "Si 3p": {"electrons_per_atom": 3.4, "centre_eV": -2.78, "lower_mark_eV": -4.6, "upper_mark_eV": -0.9}}, "states_at_the_fermi_level_per_eV_per_atom": 0.33, "mean_states_per_eV_per_atom_in_ranges_from_the_fermi_level": {"−1.5 to 0 eV": 0.72, "−0.3 to 0 eV": 0.33, "0 to 0.3 eV": 0.53, "0 to 1.5 eV": 0.68}, "shares_at_the_fermi_level_percent": {"Sc 3d": 44, "Cr 3d": 33, "Si 3p": 14, "the rest": 9}, "states_at_the_fermi_level_per_eV_per_atom_of_its_element": {"Sc 3d": 0.44, "Cr 3d": 0.33, "Si 3p": 0.13}}, "ground_state": {"method": "r²SCAN", "program": "our DFT code", "energy_above_hull_meV_per_atom": 20, "magnetic_order": "antiferromagnetic"}, "notes_on_the_results": {"notes": ["Within 1.5 eV of the Fermi level the density of states, per eV and atom and averaged over about 0.1 eV, is highest (1.15) at −1.00 eV. Within 1.5 eV of the Fermi level it is lowest (0.31) at −0.10 eV.", "The remaining notes are on the crystal's structure and ground state.", "The crystal lies 20 meV per atom above another structure of this formula, one from our own calculations in space group P4/nmm."]}, "run_times": {"this_property": ["Our DFT code, r²SCAN single point with density of states (12 atoms, 270 k-points, 1,530-point k-mesh for the density of states, spin-polarised): 3.8 min on 16 vCPUs (Intel Xeon)."]}}